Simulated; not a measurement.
{"property": "core-level binding energies and their shifts (XPS)", "surface": "bare CoSi₂(111), ending in a Si–Co–Si trilayer", "species": "MeNH2 (methylamine), adsorbed whole. Its N is bonded to 1 Si of the surface.", "structure_from": "r²SCAN+rVV10 in our DFT code relaxed it, after a search with a learned potential. It's the lowest structure found in which the adsorbate stays whole, and its reactions, which may lead lower, weren't searched for. In that functional it lies at -1.48 eV from the clean slab and the free adsorbate.", "series": ["Core levels after adsorption of ammonia and the methylamines on bare CoSi₂(111), ending in a Si–Co–Si trilayer, changing the number of methyl groups", "Core levels after adsorption of ammonia and the primary amines, RNH2, on bare CoSi₂(111), ending in a Si–Co–Si trilayer, changing the group R", "Core levels after adsorption of MeNH2 on bare silicides and aluminides, changing the compound"], "slab": "The slab was cut from the bulk crystal, with 3 Si–Co–Si trilayers. The lowest is held at the bulk's places. Here its cell has 54 Si, 27 Co, C, N and 5 H in all, on 1.10 nm², which makes 0.91 of the added species per nm².", "definition": "A binding energy is the energy that takes one electron out of that atom's core shell, with the other electrons relaxed and the nuclei held, as in the main line of an X-ray photoelectron spectrum (XPS). It counts from the Fermi level. For a shift from a gas, the clean face's work function is added. A shift is this line less the other, so that a positive one is a higher binding energy. Its initial-state part is the change in the depth of the shell's Kohn–Sham level without a hole, and its final-state part is the rest, which is negative where the hole is better screened. Satellites, multiplets and vibrations are left out.", "method": "Plane-wave PAW DFT in VASP 6.6.1, in r²SCAN, RPBE and PBEsol, all on that one structure, with a cutoff of 450 eV, real-space projectors, Gaussian smearing of 0.15 eV, a shifted 3×3 mesh, and the Coulomb kernel cut off across the vacuum. The PAW files are Si_GW, Co, C, N_GW and H. Each energy is the difference of two self-consistent total energies, with and without the hole (ΔSCF). The hole is spherical and has no spin, and the rest of the core is frozen. The runs have no spin. The electron goes to the Fermi level. Our own classical correction, for a charge and its mirror image with the calculated dipole, takes out the repulsion of the hole's periodic images. Charges are Bader's, from critic2, and count the hole's own. They're only a rough guide to a shift, since a hole makes its atom's basin swell, and the border between two atoms of one element moves easily. So a species' gain of Bader electrons overstates what the hole draws from the slab, most of all where its atom is bonded to the surface. A bond here is a distance within about 0.4 Å of the sum of two covalent radii.", "scale": "The calculation gives only differences, so each functional is made to match one measured line of each element, which no shift depends on: N 1s at 405.52 eV in NH3 gas (as given by Jana and Herbert, 2023); C 1s at 290.84 eV in CH4 gas (as given by Wang and Chong, 2025); Si 2p3/2 at 107.1 eV in SiH4 gas (our estimate from the 107.3 eV that Ozaki et al., 2016 give for Si 2p, which we take for the doublet's centre); Co 2p3/2 at 778.06 eV from the Fermi level in CoTe₂ (as given by Shelke et al., 2025).", "known_errors": "Our lab check was on faces of metals, clean and with atoms or small molecules. r²SCAN missed 19 measured shifts of the substrate's own top atoms by 0.07 eV on average, or 20% of their mean size (RPBE by 0.06 eV and PBEsol by 0.06 eV), and by 0.1 at most, and had the right sign in 15 of the 15 of 0.2 eV or more. It missed 34 binding energies by 0.20 eV on average, or 0.05% (RPBE by 0.26 eV and PBEsol by 0.27 eV), and by 0.7 at most. In a change of those from one species or surface to another it missed by 0.29 eV, or 23% of the changes' mean size. That met our own marks. It had no case like this one, with such a species on this sort of substrate, so these values' errors may be larger. The scale of Co is set in a metallic crystal, and carries over to other materials less well. On such scales r²SCAN's binding energies of gases were off from measurements by -0.1 to +0.1 eV for Sn, -1.2 to -0.3 eV for Ti, -1.1 to -0.3 eV for Cr, +0.3 to +0.4 eV for Fe and +0.2 to +0.9 eV for Co (at most 0.3%), and no other element was tested. A distance between such a line and another element's has that error too, and shifts between like compounds should be surer. On the molecules by which we chose the PAW files, r²SCAN's shifts differed on average from those of all-electron PySCF, whose whole core relaxes, by 0.04 eV for N (1%; 8 molecules; 0.02 eV in the final-state part alone), 0.05 eV for C (1%; 10 molecules; 0.03 eV in the final-state part alone), 0.18 eV for Si (7%; 6 molecules; 0.11 eV in the final-state part alone) and 0.04 eV for Co (5%; 2 molecules; 0.17 eV in the final-state part alone). In tests on Al, Cu or Ru, a line moved by 0.02 eV on average and 0.07 at most with the holes twice as far apart, at the same coverage (6 holes, in PBEsol); by 0.01 eV on average and 0.02 at most with a finer k-mesh (6 holes, in PBEsol); by 0.04 eV on average and 0.14 at most with a cutoff of 600 eV and exact projectors (6 holes, in r²SCAN). At the top of a tall species the holes' distance moved one by 0.11 eV. No thicker slab of a metal was tested. No shift of a surface species from a free molecule was checked against measurements, and such a one also has the error of the face's vacuum level. The lines are for this coverage, and include the field of the species in the other cells. In three PBEsol tests outside metals, a quarter of the coverage moved a line by 0.14 to 0.37 eV, or 14 to 27% of the species' change to the vacuum level. A line also depends on its structure: bonds 0.02 Å shorter moved one molecule's Hf 4f by 0.22 eV.", "substrate": {"about": "Its own lines are of a hole in a supercell of 81 atoms of the bulk crystal, at the slab's calculated lattice. The scales' crystals have lattices of their own, so even a pure metal's line can differ a little from the one that sets its scale.", "binding_energy_eV": {"Co 2p3/2": {"r²SCAN": 778.54, "RPBE": 778.61, "PBEsol": 778.59}, "Si 2p3/2": {"r²SCAN": 99.39, "RPBE": 99.5, "PBEsol": 99.58}}, "clean_face's_work_function_eV": {"r²SCAN": 5.29, "RPBE": 5.06, "PBEsol": 5.2}, "work_function_with_the_species_in_r²SCAN_eV": 4.11}, "lines": [{"line": "N 1s", "atom": "N1", "which_is": "N in MeNH2, bonded to 2 H and C, and to Si of the surface", "atoms_like_it_with_itself": 1, "bond_lengths_ang": {"H": [1.02, 1.02], "C": [1.49], "surface Si": [1.94]}, "height_over_the_clean_face's_outermost_heavy_atom_ang": 1.8, "binding_energy_eV": {"r²SCAN": 400.94, "RPBE": 400.93, "PBEsol": 400.91}, "shifts": [{"from": "free MeNH2's N bonded to 2 H and C", "eV": {"r²SCAN": 1.13, "RPBE": 0.91, "PBEsol": 0.97}, "initial-state_part_in_r²SCAN_eV": 4.27, "final-state_part_in_r²SCAN_eV": -3.14}], "in_r²SCAN": {"bader_charge_without_and_with_the_hole_e": [-1.39, -1.38], "species'_gain_of_bader_electrons_with_the_hole": 0.36, "correction_for_the_hole's_images_already_included_eV": -0.03}}, {"line": "C 1s", "atom": "C2", "which_is": "C in MeNH2, bonded to 3 H and N", "atoms_like_it_with_itself": 1, "bond_lengths_ang": {"H": [1.09, 1.09, 1.09], "N": [1.49]}, "height_over_the_clean_face's_outermost_heavy_atom_ang": 2.7, "binding_energy_eV": {"r²SCAN": 286.24, "RPBE": 286.23, "PBEsol": 286.16}, "shifts": [{"from": "free MeNH2's C bonded to 3 H and N", "eV": {"r²SCAN": -0.08, "RPBE": -0.27, "PBEsol": -0.25}, "initial-state_part_in_r²SCAN_eV": 2.31, "final-state_part_in_r²SCAN_eV": -2.39}], "in_r²SCAN": {"bader_charge_without_and_with_the_hole_e": [0.23, -0.82], "species'_gain_of_bader_electrons_with_the_hole": 0.37, "correction_for_the_hole's_images_already_included_eV": -0.08}}, {"line": "Si 2p3/2", "atom": "Si3", "which_is": "surface Si bonded to 3 Co and 3 Si, and to N of the species", "atoms_like_it_with_itself": 1, "bond_lengths_ang": {"Co": [2.27, 2.27, 2.29], "Si": [2.56, 2.56, 2.58], "species N": [1.94]}, "height_over_the_clean_face's_outermost_heavy_atom_ang": -0.1, "binding_energy_eV": {"r²SCAN": 99.5, "RPBE": 99.58, "PBEsol": 99.66}, "shifts": [{"from": "the substrate's own line", "eV": {"r²SCAN": 0.11, "RPBE": 0.09, "PBEsol": 0.08}, "initial-state_part_in_r²SCAN_eV": 0.12, "final-state_part_in_r²SCAN_eV": -0.01}], "in_r²SCAN": {"bader_charge_without_and_with_the_hole_e": [0.88, 0.01], "correction_for_the_hole's_images_already_included_eV": 0.0}}], "agreement_of_the_functionals": {"shifts_whose_sign_they_agree_on": 1, "shifts_whose_sign_they_disagree_on": 0, "other_shifts_within_0.1_eV_of_zero_in_one_or_more": 2, "their_mean_span": "0.15 eV, or 33% of the shifts' mean size"}, "clean_face's_top_atoms'_binding_energies_in_r²SCAN_eV": ["Si bonded to 3 Co and 3 Si, 0.0 Å deep: 98.54", "Si bonded to 4 Co and 3 Si, 1.4 Å deep: 99.23", "Si bonded to 4 Co, 2.9 Å deep: 99.33"], "structure": {"about": "In Å, with z along the outward normal. The atoms with lines are numbered, and the rest of the species and the slab's nearest atoms follow.", "cell_ang": [[11.259, 0.0, 0.0], [-5.629, 9.75, 0.0], [0.0, 0.0, 22.0]], "atoms": ["N1 0.00 0.00 0.00", "C2 1.04 -0.61 0.86", "Si3 0.23 -0.13 -1.92", "H 1.09 -1.67 0.64", "H 2.00 -0.15 0.62", "H 0.80 -0.45 1.91", "H -0.92 -0.41 0.19", "H -0.09 1.00 0.19", "Co 2.12 0.95 -2.55", "Co 0.24 -2.31 -2.56", "Co -1.66 0.96 -2.60", "Si -1.65 -1.23 -3.26", "Si 0.24 2.05 -3.26", "Si 2.14 -1.23 -3.26", "Si 3.99 -0.13 -1.85", "Si 2.10 -3.38 -1.85", "Si -3.52 -0.12 -1.86", "Si -1.65 3.11 -1.86"]}, "run_times": ["the ground state of a slab in VASP, in PBEsol and then RPBE and then r²SCAN (88 atoms): 1,767 s on 16 vCPUs (AMD EPYC).", "a core hole of a slab in VASP, in PBEsol and then RPBE and then r²SCAN, 3 runs (88 atoms): 1,032 to 2,085 s each on 16 vCPUs (AMD EPYC)."]}